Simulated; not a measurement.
{"subject": "Diffusion of one W adatom on two layers of pseudomorphic Ta on Mo(110)", "series": ["Adatoms on two layers of pseudomorphic Ta on Mo(110), in which the adatom changes", "W adatoms on Mo(110), with a pseudomorphic cap beneath them, in which the cap changes"], "substrate": "The cell has Mo₄₈Ta₃₂ and one adatom, in 10.89 × 10.89 Å at 109°, and is 24.4 Å high. It was cut from the bcc crystal (a = 3.143 Å in r²SCAN+rVV10), with close-packed rows along x, and its lowest 32 atoms are held. The added element's arrangement is a chosen model, begun on the sites that continue the metal's own stacking, and wasn't compared with others, such as mixed, clustered or misfitted ones. The clean slab was relaxed in each semilocal method, also from one random shake, which found nothing lower by over 0.02 eV. No other reconstruction was tried, whatever the real face does.", "method": {"r²SCAN+rVV10": "Plane-wave PAW in the DFT code, with a cutoff of 450 eV (the middle of a smooth one), 3 × 3 k-points centred on Γ, Gaussian smearing of 0.15 eV extrapolated to zero, and a dipole correction. Sites and saddles were run without spin, unless a test of each found a lower magnetic state. Each site and saddle is converged to 0.03 eV/Å on DFT's own forces, and each saddle's DFT curvature along its path is negative or nearly zero, unless a doubt says otherwise. Forces had an SCF tolerance of 1e-6 eV an atom, which is looser than the default. Each energy had the default, and the program's search for lower electronic states.", "PBEsol": "Converged in the same way at its own lattice constant (-0.4%), with a cutoff of 420 eV. Its points began at r²SCAN+rVV10's, and it had no search of its own for other sites or paths.", "RPBE": "Converged in the same way at its own lattice constant (+1.0%), with a cutoff of 420 eV. Its points began at r²SCAN+rVV10's, and it had no search of its own for other sites or paths.", "search": "The learned potential PET-MAD-S v1.6.0 and then PET-OMAD-S v1.0.0, corrected to this case's 11 r²SCAN+rVV10 points, proposed the structures. From 6 unlike places it found 1 site and traced 2 paths between sites, and 1 exchange with one surface atom, of which DFT followed the lowest if it came within about 0.6 eV of the hops. Every energy here is DFT's, but which sites a saddle joins, and the stability of each point in other directions, rest on that corrected potential. An exchange that DFT didn't follow can still end far below the adatom's lowest site.", "left_out": "The energies have no zero-point or thermal part, and no spin–orbit coupling. The cell is neutral, and the surface has no defects but those named."}, "known_errors": ["No measurement on a strained, capped, alloyed or partly covered metal was compared. Against 87 measured barriers on flat faces, mostly of metals, r²SCAN+rVV10's median error is 26% (0.08 eV), more often too high than too low, which misses our mark of 20%. Between cases that share an adatom or a substrate and differ by over 0.1 eV, it has the right order in 169 of 186 pairs, with a mean error of 47% of the mean difference. The measurements have errors too, and those of different laboratories sometimes differ severalfold. On the 67 that all three have, the median errors are 25% in r²SCAN+rVV10, 26% in PBEsol and 19% in RPBE.", "Against 26 measured adsorption energies of metal atoms, nearly all on metals, r²SCAN+rVV10's median error is 26% (0.53 eV; always guessing the measured median gives 15%), and it binds too strongly in 21. That misses our mark of 10%.", "A harder search from other starts, begun on another potential, was made for 24 random cases of this sort. It changed none of 31 barriers by over 0.03 eV, and 2 more had a value in only one of the searches. Rearranged structures are only met by chance, and it met one over 0.1 eV below the usual search's lowest in 1 of those cases. In one its lowest site was 1.6 eV (20%) higher.", "In 15 random cases on flat metals, two more layers with a finer k-mesh and more vacuum changed barriers by a mean of 0.01 eV (2% of their mean size) and at most 0.03 eV, and adsorption energies by a mean of 0.04 eV (1% or less of their mean size) and at most 0.14 eV. In 1 case the larger cell gave no barrier. In one more the two cells' lowest sites were unlike structures, 2.8 eV apart.", "In 11 random cases on flat metals, a wider cell changed barriers by a mean of 0.01 eV (3% of their mean size) and at most 0.07 eV, and adsorption energies by a mean of 0.04 eV (1% of their mean size) and at most 0.11 eV. In one more the two cells' lowest sites were unlike structures, 1.1 eV apart."], "meanings": "An adsorption energy is from the clean slab and the free atom, and is negative where the atom binds. A barrier for hopping is the highest saddle on the lowest route that was found from the adatom's lowest site to a copy of it, less that site's energy. A structure counts as rearranged, and not as a site, if an atom of the slab has left its place, or if the adatom lies over 2 Å below where it would touch the slab from above (by covalent radii).", "energies_eV": {"barrier for hopping, in the easiest direction": {"r²SCAN+rVV10": 0.63, "PBEsol": 0.628, "RPBE": 0.629}, "adsorption energy": {"r²SCAN+rVV10": -6.029, "PBEsol": -6.757, "RPBE": -5.653}}, "agreement_between_methods": ["The barrier for hopping spans 0.002 eV among these 3 methods, or 0% of their mean size.", "The adsorption energy spans 1.104 eV among these 3 methods, or 18% of their mean size.", "They agree on the sign of each energy that more than one of them gives."], "rates_per_second": {"about": "At 25, 100, 250 and 400 °C, for crossing one copy of that saddle from the site that its barrier counts from, by transition-state theory with no tunnelling or recrossing. Every method takes r²SCAN+rVV10's prefactors, which treat the adatom alone, on a held slab, as a quantum harmonic oscillator. The prefactors haven't been checked against measurements, and an error of 0.1 eV in a barrier changes a rate 49-fold at 25 °C and 5.6-fold at 400 °C.", "hopping, in the easiest direction": {"prefactor": "1.9e12, 1.9e12, 1.9e12, 1.9e12 (from vibrations of 1.9, 3.2 and 5.1 THz at the site, and 3.1 and 5.3 THz across the saddle)", "r²SCAN+rVV10": "4.2e1, 5.9e3, 1.6e6, 3.6e7", "PBEsol": "4.6e1, 6.2e3, 1.7e6, 3.8e7", "RPBE": "4.4e1, 6.0e3, 1.6e6, 3.7e7", "fastest_over_slowest": "1.1, 1.1, 1, 1"}}, "routes_in_r²SCAN+rVV10": {"barrier for hopping, in the easiest direction": "Routes of this height span the whole plane. On the corrected potential one of them has 1 move, of 2.7 Å, and advances by (0.9, -2.6) Å."}, "sites_and_saddles_in_r²SCAN+rVV10": {"lowest site": {"place": "a long bridge (the lattice's own site)", "nearest_neighbours_A": "2 Ta at 2.50, 2 Ta at 2.76", "height_over_the_clean_slab's_outermost_atom_A": 1.77, "most_displaced_atom_of_the_slab": "Ta, by 0.13 Å", "adatom's_Bader_charge_e": -0.57, "adatom's_Hirshfeld_moment_muB": 0.0, "change_in_the_work_function_eV": -0.44, "atoms_around_the_adatom_A": "W 0.00 0.00 0.00; Ta -0.97 -1.36 -1.86; Ta 0.96 1.37 -1.86; Ta 1.80 -1.27 -1.66; Ta -1.80 1.27 -1.66; Ta 0.00 0.00 -4.21; Ta 0.05 -3.87 -1.75; Ta -3.66 -1.24 -1.75; Ta 3.66 1.24 -1.75; Ta -0.05 3.87 -1.75"}, "saddle of the hop": {"energy_over_the_lowest_site_eV": 0.63, "place": "a short bridge", "nearest_neighbours_A": "1 Ta at 2.44, 1 Ta at 2.45", "height_over_the_clean_slab's_outermost_atom_A": 1.85, "most_displaced_atom_of_the_slab": "Ta, by 0.15 Å", "adatom's_Bader_charge_e": -0.5, "adatom's_Hirshfeld_moment_muB": 0.0, "change_in_the_work_function_eV": -0.45, "adatom's_rough_share_of_the_motion_along_the_path": 0.93, "atoms_around_the_adatom_A": "W 0.00 0.00 0.00; Ta -1.47 -0.01 -1.96; Ta 1.47 0.01 -1.95; Ta -0.40 -2.49 -1.75; Ta 0.41 2.49 -1.75; Ta -2.30 2.60 -1.81; Ta 2.31 -2.60 -1.81"}}, "clean_surface": {"work_function_eV": {"r²SCAN+rVV10": 5.2, "PBEsol": 5.06, "RPBE": 4.84}, "top_layer's_d_band_centre_from_the_Fermi_level_eV": {"r²SCAN+rVV10": {"Ta": 1.24}}}, "free_atom": {"moment_muB": {"r²SCAN+rVV10": 6.0, "PBEsol": 6.0, "RPBE": 6.0}, "note": "Each is that method's lowest state, while the real atom has 4 unpaired electrons (by ASE's table)."}, "run_times": ["r²SCAN+rVV10 relaxation of a bulk metal in the DFT code (1 atoms): 9 s on 8 vCPUs (AMD EPYC).", "r²SCAN+rVV10 relaxation of a clean slab (80 atoms): 716 s on 16 vCPUs (AMD EPYC).", "search for sites and paths on the learned potential PET-MAD-S v1.6.0 (81 atoms): 168 s on 8 vCPUs (Intel Xeon).", "r²SCAN+rVV10 single points that steer the search in the DFT code, 3 runs (81 atoms): 141 to 834 s each on 16 vCPUs (AMD EPYC, Intel Xeon).", "search for sites and paths on the learned potential PET-OMAD-S v1.0.0, corrected to the DFT points so far, 3 runs (81 atoms): 81 to 192 s each on 8 vCPUs (AMD EPYC).", "r²SCAN+rVV10 points that settle a minimum, and its search for lower states, in the DFT code (81 atoms): 1,476 s on 16 vCPUs (AMD EPYC).", "r²SCAN+rVV10 points that settle a saddle, and its search for lower states, in the DFT code (81 atoms): 5,492 s on 16 vCPUs (Intel Xeon).", "r²SCAN+rVV10 single point of a clean slab, with the search for lower states, in the DFT code (80 atoms): 1,106 s on 16 vCPUs (AMD EPYC).", "r²SCAN+rVV10 states of a free atom in the DFT code (1 atoms): 31 s on 8 vCPUs (AMD EPYC).", "r²SCAN+rVV10 single points for the adatom's vibrations in the DFT code, 2 runs (81 atoms): 421 to 624 s each on 16 vCPUs (Intel Xeon, Intel Xeon 6975P-C).", "PBEsol relaxation of a bulk metal in the DFT code (1 atoms): 7 s on 8 vCPUs (AMD EPYC).", "PBEsol relaxation of a clean slab, 2 runs (80 atoms): 31 to 375 s each on 16 vCPUs (AMD EPYC).", "PBEsol single point of a clean slab, with the search for lower states, in the DFT code (80 atoms): 596 s on 16 vCPUs (Intel Xeon).", "PBEsol states of a free atom in the DFT code (1 atoms): 13 s on 8 vCPUs (AMD EPYC).", "PBEsol points that settle a minimum, and its search for lower states, in the DFT code (81 atoms): 537 s on 16 vCPUs (Intel Xeon).", "PBEsol points that settle a saddle, and its search for lower states, in the DFT code (81 atoms): 467 s on 16 vCPUs (AMD EPYC).", "RPBE relaxation of a bulk metal in the DFT code (1 atoms): 7 s on 8 vCPUs (AMD EPYC).", "RPBE relaxation of a clean slab, 2 runs (80 atoms): 36 to 427 s each on 16 vCPUs (AMD EPYC).", "RPBE single point of a clean slab, with the search for lower states, in the DFT code (80 atoms): 656 s on 16 vCPUs (AMD EPYC).", "RPBE states of a free atom in the DFT code (1 atoms): 13 s on 8 vCPUs (AMD EPYC).", "RPBE points that settle a minimum, and its search for lower states, in the DFT code (81 atoms): 540 s on 16 vCPUs (AMD EPYC).", "RPBE points that settle a saddle, and its search for lower states, in the DFT code (81 atoms): 635 s on 16 vCPUs (AMD EPYC)."]}